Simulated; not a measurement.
{"formula": "AgSO4", "space_group": "P-1", "property": "magnetic ordering temperature, exchange couplings and magnons", "method": {"name": "r²SCAN fit to collinear orders' energies, with a classical Monte Carlo", "program": "The DFT code and UppASD 6.0.2", "known_error": "Our tests had too few crystals with such spins to give its error."}, "notes": ["These values belong to the calculated collinear order, which may well not be the real one, and another order would have others.", "The couplings are from the energies of collinear orders, with the relaxed crystal held. 27 runs were made, in cells of up to 24 atoms. The k-meshes have 60 to 120 points.", "The model leaves out anisotropy, which can hold a collinear order against a small gain.", "The Curie–Weiss temperature is much rougher than an ordering temperature, and can have the wrong sign where couplings compete.", "A coupling's neighbours are the number of such pairs that an atom of its first site has, on average.", "With the same couplings, quantum spins S would have mean-field and Curie–Weiss temperatures (S + 1)/S times as large as these classical ones.", "An element's sites are numbered as they come in the structure.", "The remaining notes are on the crystal's structure and ground state.", "r²SCAN can choose the wrong magnetic order, or give one to a crystal that really has none."], "caution": "The crystal's structure or ground state is in some doubt; see the notes after the results.", "structure": {"cell": {"a": 4.683, "b": 4.774, "c": 8.202, "alpha": 74.15, "beta": 84.31, "gamma": 68.44}, "sites": [["Ag", "1a", 0, 0, 0], ["Ag", "1f", 0.5, 0, 0.5], ["S", "2i", 0.0832, 0.6058, 0.7408], ["O", "2i", 0.0935, 0.2827, 0.7611], ["O", "2i", 0.2262, 0.6156, 0.8916], ["O", "2i", 0.2376, 0.1692, 0.2704], ["O", "2i", 0.2556, 0.6756, 0.5839]], "relaxed_in": "r²SCAN", "starting_structure": "a calculated one from the Materials Project"}, "values": {"neel_temperature_K": null, "mean_field_temperature_K": null, "curie_weiss_temperature_K": -226, "model_keeps_the_order": false, "magnon_bandwidth_meV": null, "mean_spins_with_what_they_induce_μB": {"Ag1": 0.9, "Ag2": 0.9}, "chief_couplings": [{"pair": "Ag2–Ag2", "distance_Å": 4.68, "neighbours": 2, "spins": "opposed", "J_meV": -2.9}, {"pair": "Ag2–Ag2", "distance_Å": 4.77, "neighbours": 2, "spins": "opposed", "J_meV": -1.3}, {"pair": "Ag2–Ag2", "distance_Å": 9.03, "neighbours": 2, "spins": "parallel", "J_meV": -1.2}, {"pair": "Ag1–Ag2", "distance_Å": 4.92, "neighbours": 2, "spins": "opposed", "J_meV": -1.5}, {"pair": "Ag1–Ag2", "distance_Å": 5.3, "neighbours": 2, "spins": "parallel", "J_meV": -0.9}, {"pair": "Ag1–Ag2", "distance_Å": 6.38, "neighbours": 2, "spins": "opposed", "J_meV": -23.2}, {"pair": "Ag1–Ag1", "distance_Å": 5.32, "neighbours": 2, "spins": "parallel", "J_meV": 1.3}, {"pair": "Ag1–Ag1", "distance_Å": 9.03, "neighbours": 2, "spins": "parallel", "J_meV": -3.0}]}, "ground_state": {"method": "r²SCAN", "program": "dft", "energy_above_hull_meV_per_atom": 0, "magnetic_order": "antiferromagnetic"}, "notes_on_the_results": {"notes": ["They are fitted to E = −Σ J e·e over pairs of unit vectors, so a positive J favours parallel spins. There are 16 couplings, out to 9.0 Å, which take in those of longer bonds. Of the couplings, 8 are too small to tell from none, and taken as none. The fit has no separate term for 13 bonds within that reach. The fit misses the energies by 0.58 meV per spin, where those energies span 54 meV per spin. So large a misfit could hide weak couplings that matter, so the results are rough. Divalent silver is like divalent copper, for which KCuF₃ came out over four times too warm, and it has hardly been tested here.", "All of one atom's couplings add up to: Ag1 +44.2, Ag2 +53.5 meV. In such a sum each counts as positive where it favours this order. In the model, parallel spins lie 54 meV per spin above this order, with the structure held.", "Cooled in UppASD, the model ends in a spiral or canted state, 2.2 meV per spin below this order. That gain is 8.1% of the cooled state's energy. In that state the Ag1–Ag1 pairs at 9.03 Å that are parallel in this order have a mean cosine of −0.85, and the Ag2–Ag2 pairs at 9.03 Å that are parallel in this order have a mean cosine of −0.85.", "In a classical Monte Carlo (UppASD) the cooled state orders at 85 K, against 206 K in mean field. Since that state isn't the collinear order that was calculated, neither of its temperatures is given as a value. In one direction the order has next to no stiffness, so the Monte Carlo's figure depends much on the shape of the sample that was simulated, and isn't given as a value.", "The remaining notes are on the crystal's structure and ground state.", "Without a U, the gap in r²SCAN of a compound with moments on an open d shell can be several times too narrow."]}, "run_times": {"this_property": ["r²SCAN single point, 27 runs (spin-polarised): from 9 s (12 atoms, 120 k-points) to 21 s (24 atoms, 72 k-points) on 16 vCPUs (AMD EPYC), summing to 7.0 min.", "UppASD, classical Heisenberg Monte Carlo temperature scan with the model's ground state (4 spins and 22 couplings per cell, supercells of some thousands of spins): 42 s on 16 vCPUs (AMD EPYC).", "Together these used 2.0 vCPU-hours."]}}